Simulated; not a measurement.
{"formula": "Na4PuO4(OH)3·2H2O", "space_group": "P-1", "property": "a calculation that gave no result", "of": {"calculation": "a core-hole calculation", "settings": {"element": "Pu", "functional": "hse06"}}, "method": {"name": "a core-hole calculation in HSE06, for the crystal as relaxed in r²SCAN", "program": "dft"}, "notes": ["The remaining notes are on the crystal's structure and ground state.", "A partly filled 5f shell has several states in r²SCAN, and a calculation can end in one that is up to 0.1 eV per atom above the lowest, with another gap and another ranking of the magnetic orders.", "r²SCAN puts the filled 5f levels of plutonium too high and the empty ones too low, so the real gap may be much wider than r²SCAN's, as it was by 1.5 to 2 eV in our tests of three dioxides.", "With spin–orbit coupling a gap in r²SCAN is usually too narrow, so it needn't be nearer the real one than the gap without.", "r²SCAN can choose the wrong magnetic order, or give one to a crystal that really has none."], "caution": "The crystal's structure or ground state is in some doubt; see the notes after the results.", "structure": {"cell": {"a": 5.902, "b": 8.029, "c": 10.823, "alpha": 104.33, "beta": 101.17, "gamma": 106.42}, "sites": [["Na", "2i", 0.0241, 0.2193, 0.0931], ["Na", "2i", 0.1146, 0.3518, 0.4249], ["Na", "2i", 0.2895, 0.0329, 0.584], ["Na", "2i", 0.4465, 0.1591, 0.9243], ["Pu", "2i", 0.1351, 0.9144, 0.2485], ["O", "2i", 0.017, 0.1979, 0.5964], ["O", "2i", 0.0788, 0.9477, 0.7471], ["O", "2i", 0.1081, 0.2722, 0.8958], ["O", "2i", 0.2504, 0.5801, 0.637], ["O", "2i", 0.2566, 0.6327, 0.8836], ["O", "2i", 0.2912, 0.0362, 0.0932], ["O", "2i", 0.3161, 0.4506, 0.2789], ["O", "2i", 0.3515, 0.7812, 0.2411], ["O", "2i", 0.3771, 0.1038, 0.3916], ["H", "2i", 0.0873, 0.3304, 0.6312], ["H", "2i", 0.206, 0.5101, 0.8914], ["H", "2i", 0.2534, 0.6135, 0.7864], ["H", "2i", 0.3511, 0.687, 0.6217], ["H", "2i", 0.327, 0.5688, 0.2665], ["H", "2i", 0.4272, 0.147, 0.1471], ["H", "2i", 0.4895, 0.4545, 0.3096]], "relaxed_in": "r²SCAN", "starting_structure": "a measured one from the Crystallography Open Database"}, "ground_state": {"method": "r²SCAN", "program": "dft", "energy_above_hull_meV_per_atom": 0, "magnetic_order": "ferromagnetic", "kind_of_order_is_decided_in_this_method": false}, "notes_on_the_results": {"notes": ["The DFT code gave no binding energy, since with the hole the supercell's moments or occupations changed by more than it allows for a hole.", "The remaining notes are on the crystal's structure and ground state.", "The ground state's moments on plutonium are the spins alone, without the orbital moments that spin–orbit coupling brings. The real moments on plutonium, and their order, may be quite different, or they may vanish.", "The magnetic order is undecided, since the lowest states are too close to rank with confidence."]}, "run_times": {"this_calculation": ["HSE06 single point (42 atoms, 8 k-points, spin-polarised): 7.2 min on 16 vCPUs (AMD EPYC).", "PBEsol+U DFPT permittivity and Born charges with their ground state (42 atoms, 48 k-points, 192-point k-mesh for the field's response in a reduced basis, spin-polarised): 11 min on 32 vCPUs (Intel Xeon).", "pydefect, image-charge correction: 2 s on 4 vCPUs (AMD EPYC).", "HSE06 ΔSCF core-level binding energy from a ground state and a core-hole run, with its final state rejected (84 atoms, 4 k-points, spin-polarised): 99 min on 16 vCPUs (Intel Xeon).", "Together these used 34 vCPU-hours."]}}